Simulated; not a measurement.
{"formula": "BaCO3", "space_group": "Pnma", "property": "barrier to an ion's migration", "of": {"ion": "Ba", "charge": 2, "mechanism": "interstitial", "path": "the easiest"}, "method": {"name": "HSE06 in a supercell, on paths from nudged elastic bands in the learned potential PET-MAD", "program": "The DFT code, with UPET 0.3.1 and ASE 3.30 for the paths", "known_error": "In our tests on 21 barriers of charged defects in insulators, nearly all of them vacancies, HSE06 missed the measured one by 0.16 eV on average and was too low in 17, where r²SCAN missed by 0.13 eV."}, "notes": ["The barrier is the least energy, above the lowest form of one isolated interstitial, at which the hops that were found join into an endless path. The energy to make the interstitial, its binding to other defects, and zero-point motion are left out.", "The supercell has 80 atoms and repeats every 11.0 Å, with the crystal's lattice held. The interstitial is made by adding Ba²⁺, against a uniform background charge, so no polaron goes with it. The lattice is r²SCAN's, and HSE06's own could give another barrier. The potential has no notion of charge, so its own energies may be those of another charge.", "The potential's own figures and the hops' lengths come from structures that the learned potential PET-MAD relaxed and DFT didn't. The potential was trained on r²SCAN, and has no notion of charge.", "HSE06 samples the supercell's whole zone with one special k-point.", "The search follows a limited number of forms and hops, and can miss a lower path.", "Fixed settings of the search for hops, unless a run says otherwise: BFGS relaxes the defect's forms to 0.015 eV/Å or for 150 steps, whichever comes first. Each hop is first relaxed halfway along, in up to 5 of the roomiest ways past the atoms in between. Only hops that may bear on a barrier, and a few more, get a band, by one of those ways. Another way gets one only if its middle lies below that band's top, so a lower way can be missed. A band starts with 5 to 9 images between its ends, and has springs of 1 eV/Å² and the improved tangent. FIRE moves it to 0.3 eV/Å or for 25 steps, and then, with its top image climbing and looser limits for the others, to 0.04 eV/Å or for 80 steps. A band that passes a resting place is split there. A top image that hasn't settled is then moved on its own, by BFGS. A hop is given up if its ends relax to other places, if over 0.12 eV/Å is left on its top image, or if an atom jumps over 2.2 Å between images. In a larger cell BFGS relaxes each form and saddle to 0.01 eV/Å or for 110 steps, with a saddle kept from moving along its unstable mode, or along its band if none is found. It counts as lost there if its fastest atom's distance to one of its 4 nearest neighbours changes by over 0.3 Å. Any band still running 120 minutes into the search is stopped, and so is any relaxation at 180 minutes.", "Fixed settings of the denser bands in PET-MAD: up to 12 hops that still have no saddle, and may decide the easiest path or the barrier that was asked for, get such bands from two starts, and keep the lower. Those have 7 to 35 images between their ends, whatever number the run has set, and springs of 5 eV/Å². FIRE moves them whole for up to 250 steps, and only then do their top images climb, by BFGS. They are given up 220 minutes into the search, and in this potential the search's other two limits on time are 180 minutes longer than usual.", "Fixed settings of DFT's correction of a hop: it takes up to 10 quasi-Newton steps, which start from the potential's force constants and move no atom over 0.2 Å. They end once the next is predicted to change the energy by under 0.02 eV, or 0.06 after the last that is allowed, and that change is added. A saddle whose first forces reach 0.15 eV/Å (rms) is also tested by a step off it, if any step is left. HSE06 takes its own such steps after the semilocal functional's, from that one's geometry and force constants wherever it has settled the cell.", "The remaining notes are on the crystal's structure and ground state.", "The gap in r²SCAN is typically 20 to 30% too narrow, by our tests."], "caution": "Some of these results are doubtful; see the notes after them.", "values": {"barrier_eV": 0.53, "path_crosses_the_crystal": "along b", "hops_calculated_in_DFT": [{"between": "two like interstitial sites", "atoms_move_by_Å": [3.31, 3.3], "saddle_above_the_lowest_form_eV": 0.53}, {"between": "two like interstitial sites", "atoms_move_by_Å": [3.3, 2.72], "saddle_above_the_lowest_form_eV": 0.6}, {"between": "two like interstitial sites", "length_Å": 5.37, "direction": "along ⟨122⟩", "saddle_above_the_lowest_form_eV": 0.6}, {"between": "two like interstitial sites", "atoms_move_by_Å": [3.84, 2.59], "saddle_above_the_lowest_form_eV": 1.13}], "neighbours_of_the_ion_that_moves_farthest": {"at_the_limiting_saddle": "8 O at 2.53 to 2.93 Å and 3 C at 2.94 to 3.21 Å", "nearest_other_atom_there": "C at 3.45 Å", "nearest_O_there_had_they_not_moved": "1.62 to 3.59 Å", "nearest_O_when_it_is_on_its_lattice_site": "9 at 2.74 to 2.87 Å"}, "by_the_learned_potential_alone": {"barrier_without_size_correction_eV": 0.54, "energies_along_the_limiting_hop_without_size_correction_eV": [0.0, 0.21, 0.32, 0.52, 0.53, 0.54, 0.34, 0.21, 0.0], "limiting_hop_bows_by_Å": 0.5}}, "structure": {"cell": {"a": 6.396, "b": 5.332, "c": 8.948}, "sites": [["Ba", "4c", 0.2458, 0.25, 0.0838], ["C", "4c", 0.0823, 0.25, 0.7441], ["O", "4c", 0.0892, 0.25, 0.6001], ["O", "8d", 0.0825, 0.0406, 0.8163]], "relaxed_in": "r²SCAN", "starting_structure": "a measured one from the Crystallography Open Database"}, "ground_state": {"method": "r²SCAN", "program": "dft", "energy_above_hull_meV_per_atom": 0, "magnetic_order": "none"}, "notes_on_the_results": {"notes": ["As the potential relaxes it in this supercell, without DFT, the interstitial is at (0.15, 0.25, 0.38), with 7 O at 2.41 to 2.82 Å, 5 C at 3.12 to 3.49 Å and 4 Ba at 3.25 to 3.55 Å.", "The barrier isn't corrected for the strain between the defect and its periodic copies, which is often worth 0.1 eV. The potential's correction, from a cell of 320 atoms (17.9 Å), wasn't applied, since its energies shift there against each other by up to 0.55 eV, which is more than strain would explain, so the cell's size may matter more than usual. With the larger cell's energies, the potential's own barrier would go from 0.54 to 0.64 eV. No elastic band was run there, and its forms and saddles were only relaxed again, so one of them may have turned into another. By a sum over point charges, the charge's interaction with its copies makes the barrier too high by about 0.4 eV divided by the static permittivity, which wasn't calculated.", "For comparison, r²SCAN by the DFT code puts the limiting saddle 0.51 eV above the same form of the interstitial, in the same supercell, where HSE06 has 0.53. r²SCAN's forces were already small for the interstitial, which it left as the potential had relaxed it.", "On the interstitial as the potential had relaxed it, HSE06 found forces of 0.45 eV/Å (rms), and took 1 step, which moved atoms by up to 0.04 Å. On the saddle as r²SCAN had relaxed it, HSE06 found forces of 0.36 eV/Å (rms), and took 1 step, which moved atoms by up to 0.06 Å.", "Of 11 candidate hops, the potential has a finished band for 9. The search dropped 1 of the 11 beforehand, for lying over about 5 eV halfway or for sliding to another resting place. With no correction for the cell's size, it has the limiting hop's top at 0.54 eV. The lowest hops that this calculation left to the potential are one in which 2 atoms move together, by 3.30 and 2.59 Å, with its top at 1.11 eV; one of 3.91 Å, at 1.14 eV; one in which 2 atoms move together, by 2.72 and 2.59 Å, at 1.36 eV. Those with no finished band include one of 3.95 Å along ⟨201⟩, whose roughly relaxed middle lies at 1.64 eV.", "HSE06's barrier was sought only for the easiest path. In the semilocal functional, the easiest path takes 0.51 eV, and joining hops into one network in all three directions takes 1.04 eV, by a calculation that rests partly on structures which only the potential relaxed.", "In the supercell the potential has 0.54 eV for the saddle that limits its own easiest path, and on the same structures, with no atom moved, a second potential, PET-OMat, has 0.51 eV."]}, "run_times": {"this_property": ["HSE06 single point, 15 runs: from 11 s (20 atoms, 12 k-points) to 57 s (81 atoms, 1 k-point, charged cell) on 16 vCPUs (AMD EPYC), summing to 11 min.", "r²SCAN single point, 8 runs: from 6 s (20 atoms, 12 k-points) to 28 s (81 atoms, 1 k-point, charged cell) on 4 vCPUs (AMD EPYC), summing to 2.5 min.", "The learned potential PET-MAD, relaxations and nudged elastic bands for an interstitial's hops, then single points of the smaller cell in PET-OMat (81 atoms, at least 9 paths, minima and saddles relaxed again with 321 atoms): 2.3 h on 16 vCPUs (Intel Xeon).", "The learned potential PET-MAD, finite-difference Hessian to precondition DFT's steps, 5 runs (81 atoms): 71 to 97 s each on 4 vCPUs (AMD EPYC), summing to 7.3 min.", "r²SCAN single point, 2 runs (81 atoms, 1 k-point, charged cell): 20 to 22 s each on 4 vCPUs (AMD EPYC).", "Together these used 40 vCPU-hours."]}}